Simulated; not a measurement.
{"formula": "Cs5LiFe2F12", "space_group": "R-3m", "property": "refractive index and optical absorption", "method": {"name": "r²SCAN+U by independent particles, moved to HSE06's gap, without excitons, local fields, phonons or spin–orbit coupling", "program": "dft", "known_error": "We have no test on magnets, and in our tests on 54 other crystals with direct gaps over 1.2 eV, it missed the refractive index measured below the gap by 3% on average."}, "notes": ["In a magnet one shift for all transitions is crude, and those within an ion's own shell, which colour many such crystals, are missing.", "The onsets share the error of HSE06's gap. In our tests on 44 magnetic insulators of 3d metals, HSE06 missed the measured gap, mostly an edge of absorption, by 0.7 eV on average, and was usually too wide.", "Coordinates of k are in the reciprocal axes of the conventional cell.", "The remaining notes are on the crystal's structure and ground state.", "In our tests on five chlorides and bromides, the gap in r²SCAN with a U was up to 1.5 eV too narrow. We have tested no fluoride, whose gap may be several eV too narrow.", "r²SCAN+U can choose the wrong magnetic order, or give one to a crystal that really has none."], "caution": "Some of these results are doubtful; see the notes after them.", "values": {"refractive_index_at_long_wavelengths": 1.5, "electronic_permittivity": 2.25, "refractive_index_at_589_nm": 1.51, "birefringence_at_long_wavelengths": 0.001, "birefringence_at_589_nm": 0.001, "abbe_number": 63, "onset_of_direct_absorption_at_1_per_μm_eV": 5.37, "onset_above_band_gap_eV": 0.02, "onset_of_direct_absorption_at_10_per_μm_eV": 6.44, "direct_absorption_at_589_nm_per_μm": 0, "efficiency_of_an_ideal_solar_cell_0.5_μm_thick_by_direct_absorption_percent": 0.0}, "structure": {"cell": {"a": 6.322, "c": 34.301}, "sites": [["Cs", "3a", 0, 0, 0], ["Cs", "6c", 0, 0, 0.135], ["Cs", "6c", 0, 0, 0.268], ["Li", "3b", 0, 0, 0.5], ["Fe", "6c", 0, 0, 0.4237], ["F", "18h", 0.1386, 0.8614, 0.4609], ["F", "18h", 0.1476, 0.8524, 0.6062]], "relaxed_in": "r²SCAN+U (U = 2.5 eV on Fe)", "starting_structure": "a calculated one from the Open Quantum Materials Database"}, "ground_state": {"method": "r²SCAN+U", "program": "dft", "energy_above_hull_meV_per_atom": 0, "magnetic_order": "antiferromagnetic", "kind_of_order_is_decided_in_this_method": false}, "notes_on_the_results": {"notes": ["Every transition is moved up by 1.34 eV, which makes the least direct gap 5.36 eV, as in HSE06. That is also its band gap, to within 0.02 eV.", "The transition across r²SCAN+U's least direct gap, at the zone-boundary point k = (0, 0.5, 1), is forbidden or nearly so: its Kane energy 2|p|²/m is under 0.01 eV. No transition at that point up to 3.0 eV higher has a mean Kane energy of 1 eV.", "Some polarisation reaches 1 per μm at 5.36 eV, but from 5.43 to 6.23 eV none does, and only at 6.26 eV do they all. By axis, it is first reached at 6.23 eV across c and 5.36 eV along c. In between, the strongest absorption falls back to 0.00 per μm, at 5.58 eV.", "Up to 12 eV, the mean ε₂, smoothed by 0.1 eV, has peaks of 1.5 at 6.7 eV, 1.4 at 7.6 eV and 2.3 at 8.8 eV.", "A weaker band lies below the main absorption, and the onset at 1 per μm may be either's.", "The remaining notes are on the crystal's structure and ground state.", "The crystal's relaxation moved far from the starting structure.", "The magnetic order is undecided, since the lowest states are too close to rank with confidence.", "The gap depends on the order: in r²SCAN+U and on the same k-points, another state, with a net moment of 10.0 μB per formula unit, has a gap that is 0.10 eV narrower."]}, "run_times": {"this_property": ["HSE06 single point with band energies (20 atoms, 16 k-points, bands at 2 k-points, spin-polarised): 2.0 min on 16 vCPUs (Intel Xeon).", "r²SCAN+U single point with independent-particle optics (20 atoms, 108 k-points, 169 bands, k·p interpolation between the k-points, spin-polarised): 28 s on 16 vCPUs (AMD EPYC).", "r²SCAN+U single point with independent-particle optics (20 atoms, 108 k-points, 1 k-point for the optics, 51 empty bands, spin-polarised): 1.7 min on 16 vCPUs (Intel Xeon).", "Together these used 68 vCPU-minutes."]}}